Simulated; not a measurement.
{"formula": "Bi2MgNiO6", "space_group": "P2_1/c", "property": "Bader charges", "method": {"name": "r²SCAN+U (U = 2.4 eV on Ni), with Bader's analysis of the density", "program": "our DFT code", "known_error": "In our tests on over 100 crystals, our DFT code's and VASP's mean charges of an element differed by 0.01 e in the median, and by about 0.3 e at most, in perchlorates, where our DFT code's match a calculation with all the electrons."}, "notes": ["A Bader charge is not an oxidation state: in a salt it's usually smaller, and in an alloy it also counts how the atoms share the space.", "Our own script averages the atoms' charges, and gives any maximum of the density on a bond between two like atoms of a non-metal or metalloid to those atoms.", "Electrons between the atoms, as in an electride, count as an atom's unless the density has a maximum there.", "The values leave out spin–orbit coupling.", "The remaining notes are on the crystal's structure and ground state.", "r²SCAN+U can choose the wrong magnetic order, or give one to a crystal that really has none."], "caution": "The crystal's structure or ground state is in some doubt; see the notes after the results.", "values": {"mean_charges_e": {"Bi": 2.16, "Mg": 1.75, "Ni": 1.35, "O": -1.24}, "mean_basin_volumes_Å3": {"Bi": 15.1, "Mg": 4.6, "Ni": 8.4, "O": 12.4}}, "structure": {"cell": {"a": 5.342, "b": 5.672, "c": 9.393, "beta": 124.1}, "sites": [["Bi", "4e", 0.2202, 0.0576, 0.7353], ["Mg", "2a", 0, 0, 0], ["Ni", "2d", 0.5, 0, 0.5], ["O", "4e", 0.1272, 0.1797, 0.4527], ["O", "4e", 0.2372, 0.6944, 0.4229], ["O", "4e", 0.3844, 0.061, 0.2537]], "relaxed_in": "r²SCAN+U (U = 2.4 eV on Ni)", "starting_structure": "a calculated one from the Alexandria database"}, "ground_state": {"method": "r²SCAN+U", "program": "our DFT code", "energy_above_hull_meV_per_atom": 78, "magnetic_order": "antiferromagnetic"}, "notes_on_the_results": {"notes": ["The remaining notes are on the crystal's structure and ground state.", "The crystal comes out as a metal with its U, which suits insulators: a U favours moments, and an order of charges or orbitals that would open a gap can be missed."]}, "run_times": {"this_property": ["Our DFT code, r²SCAN+U single point with Bader charges (20 atoms, 378 k-points, spin-polarised): 3.0 min on 16 vCPUs (AMD EPYC)."]}}